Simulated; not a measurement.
{"formula": "CePt2Al2", "space_group": "P4/nmm", "property": "magnetic ground state among collinear orders", "method": {"name": "r²SCAN", "program": "dft", "known_error": "On compounds of Ce, Yb and the actinides in our tests, it told rightly whether a magnet has a net moment or is an antiferromagnet in 29 of 41, and gave moments to 30 of 43 that have no magnetic order. Its competing phases and elements may have used any of our builds. Put on one zero, their energies agreed within 0.13 meV per atom in nine of ten, but about one magnetic run in fifty ended in another state."}, "notes": ["The moments are spins alone, and a site's is that within a sphere whose radius is about 0.4 of its atom's shortest bond.", "The values with spin–orbit coupling rest on a further run, with no atom moved and the spins started along c. All the others leave it out. A small change in Ce's spin doesn't show that the coupling matters little.", "r²SCAN leaves the 4f electron of trivalent Ce at the Fermi level, which can make an insulator a metal. A partly filled 4f shell has several states in r²SCAN, and a calculation can end in one that is up to 0.1 eV per atom above the lowest.", "r²SCAN can give a metal moments that are too large, or that the real one lacks, and can choose the wrong order.", "The moment on Ce is the spin alone, without the orbital moment, which opposes the spin and is usually larger."], "caution": "Some of these results are doubtful; see the notes after them.", "structure": {"origin_choice": 2, "cell": {"a": 4.296, "c": 10.31}, "sites": [["Ce", "2c", 0.25, 0.25, 0.251], ["Pt", "2a", 0.75, 0.25, 0], ["Pt", "2c", 0.25, 0.25, 0.6332], ["Al", "2b", 0.75, 0.25, 0.5], ["Al", "2c", 0.25, 0.25, 0.8739]], "relaxed_in": "r²SCAN", "starting_structure": "a calculated one from the Open Quantum Materials Database"}, "values": {"magnetic_order": "antiferromagnetic", "kind_of_order_is_decided_in_this_method": true, "net_moment_μB_per_formula_unit": 0.0, "site_moments_μB": {"Ce": [0.92, -0.92]}, "with_spin_orbit": {"sizes_of_spin_moments_μB": {"Ce": 0.9}}, "without_it_on_the_same_k_points": {"sizes_of_spin_moments_μB": {"Ce": 0.92}}, "list_of_orders": [{"order": "the ground state's order (spins opposed in half of the Ce–Ce pairs at 4.31 Å, half at 5.95 Å and half at 5.97 Å)", "energy_meV_per_magnetic_atom": -4.1}, {"order": "parallel spins", "energy_meV_per_magnetic_atom": 0}, {"order": "spins opposed in all of the Ce–Ce pairs at 4.31 Å, half at 5.95 Å and half at 5.97 Å", "energy_meV_per_magnetic_atom": 0.5}, {"order": "spins opposed in none of the Ce–Ce pairs at 4.31 Å, all at 5.95 Å and none at 5.97 Å", "energy_meV_per_magnetic_atom": 1.4}]}, "ground_state": {"method": "r²SCAN", "program": "dft", "energy_above_hull_meV_per_atom": 0}, "notes_on_the_results": {"notes": ["By their coarse meshes of k-points, the list's energies can be several meV off.", "Spins are opposed in half of the Ce–Ce pairs at 4.30 Å and in half at 5.96 Å. The spins form (100) layers 2.1 Å apart, two up and two down.", "This is the lowest state found from seven collinear starts. The list's distances and energies, per Ce, are from rougher runs with fewer k-points, on the structure relaxed from parallel spins. With the two compared states relaxed and with the full k-points, this state lies 4.3 meV per Ce below parallel spins. The list leaves out further states, from +2.7 up."]}}